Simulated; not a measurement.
{"material": "amorphous SiO₂/largely crystalline HfO₂ with an oxide layer of 50% Cs and 50% Gd", "family": "dipole layers between amorphous silica and largely crystalline hafnia", "design": {"dopant": "Gd", "codopant": "Cs", "share": 50}, "added_cations_1e14_per_cm2": {"Cs": 3.63, "Gd": 3.63}, "method": "Learned potentials made this structure. NEP89 quenched the two films, and PET-MAD relaxed them, and then, with every mass set to 25 u, melted the middle of the stack at 5000 K, held it at 3200 K for 4.5 ps, cooled it to 1400 K in 9 ps and then to 100 K, and relaxed it. r²SCAN in VASP at 420 eV (PAW, Γ point, dipole correction) then relaxed it for up to 12 steps, towards 0.12 eV/Å. Atoms tagged 0 stayed where the potentials put them, and those tagged 2 moved as one body. A threshold shift is the vacuum step of a blank, which is the same stack with a layer of HfO₂, less this stack's. The learned potential is poor for open 4f shells, so it melted Y in place of Gd, and only the DFT relaxation tells the two apart. There Gd is trivalent, with its 4f electrons held in the core, so their levels are left out of the gap. Our DFT code has no PAW file of Eu, Gd or Yb with 4f in the core, so VASP calculated these cells. The undoped ones are our DFT code's.", "check_against_measurements": "This method missed its check: for six elements, differences between mean shifts were 0.32 V off, where 0.25 was allowed and predicting no change gives 0.44. That supports a large change's direction, and not its size. The other quantities are unchecked. No measured shift was compared for Cs. Measured with Gd alone, in other stacks: about −0.35 V from a cap of unknown dose, though +0.11 V without the gate's silicon overlayer (Caraveo-Frescas et al., Applied Physics Letters, 2012).", "limits": "There is no silicon channel, gate metal or fixed charge, and the layer was put at the interface by hand. The potentials have no explicit long-range electrostatics. PET-MAD's energies favour large dipoles more than r²SCAN's do, so it probably exaggerates differences between layers. The slab's free faces can set its gap. The melt's height is fixed by an assumed volume for each oxide, which the added thickness mostly repeats.", "note": "This is one small glass. Its step scatters from glass to glass by 0.6 to 1.2 V, depending on the layer, so only the mean of many is a prediction. A state's shares are of its weight inside VASP's PAW spheres, and another division would give other shares.", "zero_of_the_shifts": "The blank only adds HfO₂ to HfO₂, which should shift nothing, yet its vacuum step lies 0.26 ± 0.05 V from that of the stack with no layer, for an unknown cause. So the zero of these shifts is unsure by about that much, and those from the blank were mostly more negative than the measured ones.", "threshold_shift_of_all_cells_V": {"mean": -1.103, "standard_error": 0.09, "cells": 126, "mean_from_the_stack_with_no_layer": -0.842}, "r2SCAN": {"vacuum_step_hafnia_less_silica_eV": -1.585, "slab_gap_eV": 3.673, "highest_filled_state_shares": {"Si": 0.01, "O": 0.97, "Hf": 0.0, "Cs": 0.01, "Gd": 0.01}, "lowest_empty_state_shares": {"Si": 0.0, "O": 0.18, "Hf": 0.76, "Cs": 0.01, "Gd": 0.06}, "threshold_shift_V": -0.332, "largest_force_left_eV_per_angstrom": 0.074, "dopants": {"Cs": {"effective_coordination_number": 5.41, "oxygen_bond_angstrom": 3.069, "share_of_its_oxygens_on_Si": 0.6, "share_of_its_oxygens_on_Hf": 0.45}, "Gd": {"effective_coordination_number": 4.74, "oxygen_bond_angstrom": 2.247, "share_of_its_oxygens_on_Si": 0.12, "share_of_its_oxygens_on_Hf": 0.88}}, "Si_O_Si_bridges": 45, "oxygens_on_one_Si": 6, "O_O_bonds": 0}, "structure_from_the_learned_potentials": {"cell_angstrom": [10.5, 10.5, 30.0], "elements": "Si Si O O Si O Si O O O O O Si O O O Si O O O O Si O O Si O O O O O Si O O O O O O Si O O Si O O O Si O O O O O O Si O Si O O O Si O Si Si O Si Si Si Si Si O Si O Si O O O O Hf O Hf O O Hf O O Hf Hf Hf O Hf Hf O Hf O O O O O O O O Hf Hf O O O Hf Hf O Hf O O O O O Hf O O Hf Hf O O O Hf O O O O O Hf O O O Hf Hf O O O O Hf Hf Hf O O O O Cs O Gd Gd O O Gd Cs O Gd Cs O O Cs O O", "tags": "1110110010101001010011110011100110001110111001110010000001111010000001102221222211111211211112222121222122122211211222111121112111222122112121211111111111111111", "positions_angstrom": [[0.181, 7.981, 11.278], [9.154, 3.552, 11.685], [9.712, 7.49, 10.096], [8.092, 8.083, 7.853], [0.045, 2.304, 9.079], [9.808, 8.474, 12.648], [3.524, 4.917, 7.878], [3.116, 3.634, 6.934], [3.23, 8.358, 10.487], [4.098, 6.416, 5.387], [4.034, 3.254, 11.416], [0.769, 2.7, 5.958], [2.958, 7.375, 11.796], [2.774, 8.664, 6.357], [2.64, 6.227, 7.52], [7.772, 1.551, 9.663], [5.498, 5.743, 6.019], [10.194, 3.071, 10.494], [1.29, 6.825, 5.431], [4.812, 10.078, 5.951], [5.538, 9.388, 10.19], [4.376, 4.721, 10.753], [9.819, 3.317, 13.152], [3.621, 0.552, 10.845], [6.309, 0.128, 6.145], [5.06, 5.32, 7.525], [7.519, 1.621, 14.049], [3.838, 5.954, 11.648], [3.452, 4.65, 9.435], [6.863, 2.955, 7.588], [2.055, 2.389, 6.914], [5.272, 2.017, 9.498], [3.201, 7.961, 13.232], [10.346, 6.828, 7.772], [1.585, 2.335, 8.472], [8.13, 5.674, 8.866], [0.776, 9.536, 11.167], [8.776, 0.422, 10.184], [5.628, 1.458, 12.252], [6.619, 6.899, 5.963], [10.306, 10.074, 12.396], [10.1, 0.733, 9.272], [7.003, 7.177, 10.792], [3.594, 10.123, 8.386], [2.75, 7.057, 6.126], [8.602, 5.096, 11.351], [5.981, 4.841, 10.436], [8.056, 9.492, 10.212], [6.418, 1.572, 5.386], [9.166, 7.465, 5.531], [9.208, 0.592, 11.754], [3.431, 10.082, 6.779], [10.021, 4.987, 6.02], [7.791, 7.989, 6.246], [2.642, 0.963, 6.416], [6.151, 4.342, 5.412], [6.517, 0.387, 7.73], [6.668, 2.559, 12.989], [1.36, 6.93, 11.555], [3.958, 9.695, 9.944], [4.66, 1.8, 10.981], [9.66, 3.036, 7.941], [7.394, 5.655, 10.365], [9.029, 7.041, 8.692], [10.364, 6.546, 6.161], [6.956, 3.012, 5.955], [6.589, 1.735, 8.615], [8.534, 3.008, 5.558], [9.867, 3.431, 6.366], [0.306, 0.364, 13.682], [6.81, 8.792, 11.032], [7.341, 9.453, 5.692], [6.052, 7.366, 24.608], [8.444, 9.115, 22.601], [3.244, 0.365, 24.556], [0.242, 3.248, 17.268], [5.723, 2.116, 22.797], [9.861, 0.362, 23.086], [6.052, 0.366, 24.608], [3.195, 9.117, 22.599], [2.398, 5.32, 18.879], [5.659, 1.993, 18.271], [7.38, 3.052, 19.948], [9.166, 2.14, 20.112], [9.575, 1.857, 14.638], [7.196, 9.115, 24.186], [9.596, 7.6, 20.852], [5.732, 2.009, 20.334], [4.61, 7.366, 23.082], [4.829, 3.66, 20.987], [0.602, 8.229, 19.597], [8.33, 0.594, 18.826], [9.644, 0.323, 20.974], [5.723, 5.615, 22.796], [3.194, 2.117, 22.599], [0.802, 0.362, 24.612], [3.194, 5.619, 22.599], [2.404, 3.5, 19.646], [8.492, 3.867, 24.56], [9.238, 5.518, 20.132], [1.948, 5.613, 24.186], [6.052, 3.867, 24.61], [0.473, 9.114, 22.798], [2.482, 7.509, 19.484], [7.197, 5.615, 24.187], [1.947, 2.113, 24.186], [6.595, 0.323, 20.99], [7.197, 2.115, 24.187], [0.802, 3.864, 24.614], [3.243, 3.866, 24.555], [7.389, 5.86, 19.406], [1.738, 9.915, 20.042], [8.444, 2.117, 22.602], [3.648, 9.006, 20.227], [10.323, 8.786, 17.896], [3.244, 7.366, 24.558], [9.86, 7.363, 23.087], [4.611, 3.867, 23.082], [7.654, 8.567, 18.967], [9.3, 4.086, 18.562], [8.973, 3.208, 16.156], [2.211, 1.51, 19.627], [0.472, 5.614, 22.8], [2.844, 1.098, 17.834], [1.631, 4.695, 17.179], [4.814, 7.553, 20.973], [0.472, 2.114, 22.802], [4.66, 0.436, 17.537], [4.361, 5.744, 18.628], [9.875, 3.838, 21.017], [0.804, 7.363, 24.611], [1.949, 9.112, 24.186], [9.86, 3.863, 23.087], [6.768, 9.084, 12.612], [8.493, 7.366, 24.561], [8.493, 0.364, 24.559], [0.462, 6.122, 19.301], [8.043, 9.631, 20.576], [4.612, 0.367, 23.084], [8.607, 9.694, 17.412], [5.722, 9.116, 22.796], [4.036, 0.651, 20.382], [8.444, 5.618, 22.602], [0.316, 1.906, 18.872], [4.192, 5.59, 14.771], [7.138, 8.71, 16.361], [7.33, 3.8, 17.573], [5.537, 5.574, 20.451], [0.73, 2.086, 15.772], [5.964, 3.772, 13.692], [6.803, 10.088, 14.534], [2.971, 1.908, 13.942], [7.697, 2.864, 11.773], [6.247, 7.276, 17.824], [8.242, 6.049, 14.186], [8.816, 0.184, 15.699], [5.004, 0.22, 15.667], [1.811, 9.044, 15.464], [4.677, 9.139, 18.461], [6.674, 5.553, 16.684]]}, "structure_after_r2SCAN": {"cell_angstrom": [10.5, 10.5, 30.0], "elements": "Si Si O O Si O Si O O O O O Si O O O Si O O O O Si O O Si O O O O O Si O O O O O O Si O O Si O O O Si O O O O O O Si O Si O O O Si O Si Si O Si Si Si Si Si O Si O Si O O O O Hf O Hf O O Hf O O Hf Hf Hf O Hf Hf O Hf O O O O O O O O Hf Hf O O O Hf Hf O Hf O O O O O Hf O O Hf Hf O O O Hf O O O O O Hf O O O Hf Hf O O O O Hf Hf Hf O O O O Cs O Gd Gd O O Gd Cs O Gd Cs O O Cs O O", "tags": "1110110010101001010011110011100110001110111001110010000001111010000001102221222211111211211112222121222122122211211222111121112111222122112121211111111111111111", "positions_angstrom": [[0.226, 7.988, 11.24], [9.193, 3.603, 11.637], [9.725, 7.474, 10.097], [8.092, 8.083, 7.853], [0.054, 2.308, 9.068], [9.901, 8.508, 12.627], [3.524, 4.917, 7.878], [3.116, 3.634, 6.934], [3.261, 8.333, 10.45], [4.098, 6.416, 5.387], [4.036, 3.234, 11.398], [0.769, 2.7, 5.958], [2.999, 7.364, 11.765], [2.774, 8.664, 6.357], [2.64, 6.227, 7.52], [7.765, 1.54, 9.664], [5.498, 5.743, 6.019], [10.233, 3.095, 10.469], [1.29, 6.825, 5.431], [4.812, 10.078, 5.951], [5.56, 9.373, 10.102], [4.382, 4.702, 10.742], [9.88, 3.381, 13.086], [3.668, 0.516, 10.866], [6.309, 0.128, 6.145], [5.06, 5.32, 7.525], [7.575, 1.753, 14.006], [3.867, 5.944, 11.632], [3.445, 4.647, 9.433], [6.863, 2.955, 7.588], [2.055, 2.389, 6.914], [5.266, 2.01, 9.487], [3.256, 7.973, 13.19], [10.346, 6.828, 7.772], [1.585, 2.335, 8.472], [8.13, 5.674, 8.866], [0.802, 9.543, 11.066], [8.783, 0.413, 10.154], [5.692, 1.486, 12.228], [6.619, 6.899, 5.963], [10.377, 10.103, 12.325], [10.1, 0.743, 9.246], [6.987, 7.166, 10.739], [3.594, 10.123, 8.386], [2.75, 7.057, 6.126], [8.617, 5.131, 11.317], [5.984, 4.814, 10.415], [8.084, 9.475, 10.15], [6.418, 1.572, 5.386], [9.166, 7.465, 5.531], [9.215, 0.576, 11.724], [3.431, 10.082, 6.779], [10.021, 4.987, 6.02], [7.791, 7.989, 6.246], [2.642, 0.963, 6.416], [6.151, 4.342, 5.412], [6.517, 0.387, 7.73], [6.711, 2.64, 12.926], [1.397, 6.931, 11.545], [3.976, 9.681, 9.923], [4.68, 1.786, 10.976], [9.66, 3.036, 7.941], [7.382, 5.645, 10.341], [9.029, 7.041, 8.692], [10.364, 6.546, 6.161], [6.956, 3.012, 5.955], [6.589, 1.735, 8.615], [8.534, 3.008, 5.558], [9.867, 3.431, 6.366], [0.42, 0.439, 13.56], [6.824, 8.78, 10.941], [7.341, 9.453, 5.692], [6.152, 7.439, 24.335], [8.544, 9.188, 22.328], [3.344, 0.438, 24.283], [0.332, 3.318, 17.104], [5.823, 2.189, 22.524], [9.961, 0.435, 22.813], [6.151, 0.439, 24.335], [3.295, 9.189, 22.326], [2.444, 5.395, 18.64], [5.736, 2.062, 18.06], [7.434, 3.132, 19.745], [9.224, 2.231, 19.895], [9.655, 1.909, 14.525], [7.296, 9.188, 23.913], [9.696, 7.664, 20.611], [5.804, 2.07, 20.108], [4.71, 7.438, 22.808], [4.889, 3.713, 20.737], [0.672, 8.293, 19.355], [8.403, 0.664, 18.609], [9.726, 0.409, 20.733], [5.823, 5.688, 22.523], [3.294, 2.19, 22.326], [0.902, 0.435, 24.339], [3.294, 5.692, 22.326], [2.418, 3.594, 19.418], [8.592, 3.939, 24.287], [9.325, 5.584, 19.872], [2.048, 5.686, 23.913], [6.152, 3.94, 24.337], [0.572, 9.187, 22.525], [2.543, 7.56, 19.277], [7.297, 5.688, 23.914], [2.047, 2.186, 23.913], [6.688, 0.411, 20.775], [7.296, 2.187, 23.914], [0.902, 3.936, 24.341], [3.343, 3.938, 24.282], [7.502, 5.917, 19.112], [1.81, 9.978, 19.791], [8.544, 2.189, 22.329], [3.696, 9.066, 19.994], [10.374, 8.864, 17.68], [3.344, 7.439, 24.284], [9.96, 7.436, 22.814], [4.711, 3.939, 22.809], [7.718, 8.642, 18.757], [9.38, 4.126, 18.374], [9.079, 3.265, 16.0], [2.26, 1.59, 19.448], [0.572, 5.686, 22.527], [2.897, 1.244, 17.658], [1.696, 4.78, 16.942], [4.894, 7.626, 20.709], [0.571, 2.187, 22.528], [4.686, 0.538, 17.357], [4.393, 5.796, 18.354], [9.953, 3.917, 20.774], [0.904, 7.436, 24.338], [2.049, 9.185, 23.912], [9.96, 3.936, 22.814], [6.792, 9.071, 12.513], [8.593, 7.439, 24.288], [8.593, 0.437, 24.286], [0.512, 6.21, 19.007], [8.124, 9.73, 20.336], [4.711, 0.44, 22.81], [8.66, 9.761, 17.205], [5.822, 9.189, 22.523], [4.118, 0.716, 20.14], [8.544, 5.69, 22.328], [0.387, 1.974, 18.701], [4.144, 5.601, 14.745], [7.171, 8.829, 16.16], [7.381, 3.87, 17.337], [5.631, 5.624, 20.168], [0.803, 2.126, 15.649], [5.98, 3.866, 13.578], [6.802, 10.192, 14.355], [3.003, 1.995, 13.889], [7.744, 2.899, 11.707], [6.268, 7.38, 17.588], [8.248, 6.238, 14.037], [8.908, 0.233, 15.514], [4.987, 0.333, 15.494], [1.881, 9.128, 15.353], [4.671, 9.222, 18.222], [6.74, 5.655, 16.439]]}, "run_times": ["melt and quench of 2 cells with the learned potential PET-MAD, 64 runs (160 atoms): 2,176 to 5,678 s each on 4 vCPUs (AMD EPYC, Intel Xeon).", "r²SCAN relaxation in VASP, 126 runs (160 atoms): 1,190 to 7,216 s each on 16 vCPUs (AMD EPYC, Intel Xeon).", "HSE06 single point in VASP, 4 runs (160 atoms): 1,273 to 1,780 s each on 16 vCPUs (AMD EPYC, Intel Xeon)."]}